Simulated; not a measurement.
{"formula": "Ce2O3", "space_group": "P-3m1", "property": "the f ion's valence, multiplet and levels, and the gap that they leave", "method": {"name": "the Hubbard-I limit, starting from the crystal as relaxed in r²SCAN+U (U = 1 eV on Ce)", "program": "Elk 10.2.4; Quantum ESPRESSO 7.5 for the free ion's tabulated level and orbital", "run_in": "PBEsol", "as_run": ["Hubbard-I limit, from all-electron PBEsol without spin in Elk, with Ce's 4f electrons held in its core. The model omits their mixing with the bands, and their crystal field. The count is changed on every Ce at once, so a dilute one's levels may differ."], "by_quantity": ["band gap: PBEsol with Hubbard-I f levels", "effective moment of the f ion: the free ion's multiplets, at 300 K", "position of the lowest empty 4f level, valence of the f ion: Hubbard-I limit"], "in_general": "All-electron PBEsol holds the f electrons in the core. Half an electron more or fewer gives the energy to gain or lose one. The free ion's multiplets are added, scaled to the lanthanides' measured spectra and ionisation energies (NIST). Mixing, crystal field and relaxation are left out. The loss energy is within 0.4 eV of EuO's and Ce₂O₃'s measured gaps, the gain energy 1 eV under Eu₂O₃'s (arXiv:1203.6771, cond-mat/0503667). Elk gives the crystal's levels, Quantum ESPRESSO the free ion's level and orbital, and TRIQS its multiplets. Our own scripts integrate the orbital's repulsion, add these up and choose the valence.", "caveats": ["PBEsol puts the filled bands too high.", "The f level, and any gap that it sets, moves by about 0.3 eV with the size of the sphere in which the f electrons are held.", "A structure of 1926 has it in P321. This is the accepted one, in P-3m1."]}, "notes": ["Hubbard-I limit, from all-electron PBEsol without spin in Elk, with Ce's 4f electrons held in its core. The model omits their mixing with the bands, and their crystal field. The count is changed on every Ce at once, so a dilute one's levels may differ."], "structure": {"cell": {"a": 3.877, "c": 6.091}, "sites": [["Ce", "2d", "1/3", "2/3", 0.2458], ["O", "1a", 0, 0, 0], ["O", "2d", "1/3", "2/3", 0.6457]], "relaxed_in": "r²SCAN+U (U = 1 eV on Ce)", "starting_structure": "a calculated one from the Materials Project"}, "values": {"f_ion's_valence_in_the_Hubbard-I_limit": 3, "energy_to_lift_an_f_electron_into_the_empty_bands_in_the_Hubbard-I_limit_in_eV": 2.8, "energy_to_bring_an_electron_from_the_filled_bands_into_the_f_shell_in_the_Hubbard-I_limit_in_eV": 6.9, "gap_in_the_Hubbard-I_limit_where_it_is_zero_or_a_4f_level_sets_it_in_eV": 2.8, "PBEsol_gap_of_the_bands_other_than_f_at_the_valence_in_the_Hubbard-I_limit_in_eV": 3.6, "free_f_ion's_effective_moment_at_300_K_in_μB": 2.6}, "notes_on_the_results": {"notes": ["Ce is trivalent here, with one 4f electron. For each Ce, it would cost 2.8 eV to lift one into the empty bands and 6.9 eV to bring one in from the filled bands.", "With trivalent Ce, the other bands have a gap of 3.6 eV, which PBEsol usually makes 1 to 2 eV too small. PBEsol puts the filled bands too high. With Eu³⁺ filling the cells of 15 hosts, the cost of gaining an electron came out 0.2 to 2 eV under the peak of its charge-transfer absorption in them (Dorenbos, J. Mater. Chem. C 11, 8129, 2023), and least so beside Ti, V or S. The smallest gap is that from 4f to the empty bands, here 2.8 eV.", "The cost of lifting an electron can lie well above the absorption edge where the empty bands are another cation's, and in some compounds of Ce and Pr.", "Before rounding, the two costs add up to 9.7 eV. Of that, 3.6 eV is the bands' gap, and −0.7 eV comes from Hund's rules and spin–orbit coupling. The other 6.7 eV is mostly the screened repulsion U between evenly spread 4f electrons, and partly the Fermi level's shift as the other bands fill or empty.", "The free ion's ground multiplet is ²F5/2, with g = 0.86 and a saturated moment of 2.1 μB, and the next lies 275 meV higher. Its effective moment at 300 K is 2.6 μB.", "Leaving the ion in an excited multiplet gives further strong peaks, which cost up to 2.2 eV more in inverse photoemission."]}, "run_times": {"this_calculation": ["Elk, PBEsol all-electron ground state with f electrons in the core, 3 runs (5 atoms): 23 to 32 s each on 16 vCPUs (AMD EPYC), summing to 82 s."]}}